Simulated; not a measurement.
{"formula": "Ni6Si2B", "space_group": "P-62m", "property": "electric field gradients and quadrupole couplings", "method": {"name": "r²SCAN", "program": "our DFT code", "known_error": "In our tests on 74 crystals, 83 quadrupole couplings of various elements lay typically 10% from the measured ones, and within 25% four times in five, though small ones can be far off."}, "notes": ["The gradients are for atoms at rest. Vzz is the tensor's principal value of largest size. A coupling is the size of eQVzz/h, for the isotope's tabulated quadrupole moment Q (Stone, IAEA, INDC(NDS)-0833, 2021). A site's number counts its element's sites in the structure's order."], "caution": "Some of these results are doubtful; see the notes after them.", "structure": {"cell": {"a": 6.065, "c": 2.826}, "sites": [["Ni", "3f", 0.2451, 0, 0], ["Ni", "3g", 0.6106, 0, 0.5], ["Si", "2c", "1/3", "2/3", 0], ["B", "1b", 0, 0, 0.5]], "relaxed_in": "r²SCAN", "starting_structure": "a measured one from the Crystallography Open Database"}, "values": {"sites": {"Ni1": {"Vzz_1e21_V_per_m2": 2.37, "asymmetry": 0.18, "isotope": "61Ni", "quadrupole_coupling_size_MHz": 9.28, "highest_NQR_line_MHz": 4.67}, "Ni2": {"Vzz_1e21_V_per_m2": 3.11, "asymmetry": 0.92, "isotope": "61Ni", "quadrupole_coupling_size_MHz": 12.2, "highest_NQR_line_MHz": 6.9}, "Si": {"Vzz_1e21_V_per_m2": 3.56, "asymmetry": 0.0}, "B": {"Vzz_1e21_V_per_m2": -0.22, "asymmetry": 0.0, "Vzz_axis": "along c", "isotope": "11B", "quadrupole_coupling_size_MHz": 0.218, "highest_NQR_line_MHz": 0.109}}}, "ground_state": {"method": "r²SCAN", "program": "our DFT code", "energy_above_hull_meV_per_atom": 0, "magnetic_order": "none"}, "notes_on_the_results": {"notes": ["By Löwdin's projections, B's p orbital along the axis of Vzz holds 0.92 electrons, and the two across it 0.98 each on average. These counts move charge from anions to cations, so they compare only between sites with like neighbours, and to about 0.03 electron. So small an imbalance says little about the gradient.", "The gradient at Ni1 and Ni2 is less sure than the known error says. In our repeats of gradients over 0.3 × 10²¹ V/m² that passed our other checks, our DFT code's and VASP's sizes differed by over a quarter at 17 of 48 sites of Ni and 12 of 44 of Ir, against 4% of all others.", "At Ni1, Ni2 and Si, a coarser mesh of k-points may change the gradient by up to a quarter, or by 0.04 × 10²¹ V/m² where it is small.", "Where the asymmetry is near 1, Vzz's sign and axis say little."]}, "run_times": {"this_property": ["Our DFT code, r²SCAN single point with electric field gradients (9 atoms, 5,684 k-points): 18 s on 16 vCPUs (AMD EPYC).", "Our DFT code, r²SCAN single point with electric field gradients (9 atoms, 2,662 k-points): 33 s on 4 vCPUs (AMD EPYC).", "Our DFT code, r²SCAN single point (9 atoms, 1,088 k-points): 16 s on 4 vCPUs (AMD EPYC).", "Together these used 8.1 vCPU-minutes."]}}